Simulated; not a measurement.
{"material": "amorphous B₇₆Si₁₉H₅ at 1.987 g/cm³", "family": "covalent amorphous films", "design": {"base": "B", "second": "H", "second_percent": 5, "third": "Si", "third_percent": 19, "fourth": null, "fourth_percent": 0, "packing": 84}, "nominal_atomic_percent": {"B": 76.0, "H": 5.0, "Si": 19.0}, "method": "One cell of this glass, which learned potentials quenched from the melt and DFT then relaxed. One cell's values scatter about the glass's. Springs hindered gas molecules from forming while it was hot, and where there is Si they also hinder any O from bonding to C or H. The density is an input. So fast a quench leaves far more dangling bonds than a real film has, and the composition may really crystallise or unmix. VASP then calculated the cells in r²SCAN+rVV10 at one k-point, without spin. A cell counts as relaxed if no force is over 0.15 eV/Å. A learned potential proposes how the ions follow a strain or a field, and directions in which it slides are pinned. That can leave one cell's modulus a fifth too high. The moduli are Voigt's averages, an upper bound. Neighbours are counted within 0.4 Å of the sum of their covalent radii but not across four-membered rings, and their means are over the atoms other than hydrogen. The mean bond length averages each kind of bond's median, and leaves out bonds to hydrogen. The formation energy is from the elements' crystals and molecules, whose runs had their own cutoff and k-meshes, with no correction. The electrons' responses are plain r²SCAN's. The spectrum is of independent electrons on a finer mesh, with the empty bands raised by HSE06's shift. The index is at 633 nm, from ε∞ in a finite field, with that spectrum's dispersion. A defect's absorption can pull a cell's index below √ε∞.", "check_against_measurements": {"summary": "Against measurements on deposited films, at their measured densities, this method's mean error, and its root-mean-square error in a change, were: Young's modulus 15% high and 31% (9 cases, and 4 with no value); index 31% high and 76% (10 cases, and 7 with no value); dielectric constant κ 4% low and 23% (13 cases, and 1 with no value). Over amorphous materials of all sorts, they were 1% high and 2% for 50 bond lengths, and 1% high and 13% for 53 coordination numbers. The index did no better than predicting no change. No formation energy or thermal conductivity was compared.", "properties": {"Young's modulus": {"bar": "missed, with an error in a change of 31%, against a bar of 22% and 143% for predicting no change", "least_change_taken_as_resolved": "37%"}, "dielectric constant κ": {"bar": "missed, with an error in a change of 23%, against a bar of 15% and 40% for predicting no change", "least_change_taken_as_resolved": "27%"}, "mean bond length": {"bar": "missed, with an error in a change of 2.7% among films, against a bar of 2% and 22% for predicting no change", "least_change_taken_as_resolved": "4%"}, "mean coordination number": {"bar": "missed, with an error in a change of 13% (15% among films), against a bar of 10% and 69% for predicting no change", "least_change_taken_as_resolved": "17%"}}, "failed": {"refractive index": "an error in a change of 76%, against a bar of 3.5% and 18% for predicting no change"}}, "atoms_in_the_cell": {"B": 79, "H": 5, "Si": 20}, "density_g_per_cm3": 1.987, "youngs_modulus_gpa": 166.431, "mean_coordination": 5.444, "mean_bond_length_angstrom": 1.892, "formation_energy_ev_per_atom": 0.286, "pressure_gpa": -6.532, "bulk_modulus_gpa": 81.834, "shear_modulus_gpa": 71.673, "hse06_gap_between_levels_at_gamma_ev": 0.487, "failures": ["It gave no response to a field. Its ε∞ was very uneven or far too large, as a level in the gap can make it, and is left out."], "structure_from_the_learned_potential": {"cubic_cell_side_angstrom": 10.589, "positions_angstrom": {"B": [[4.278, 4.028, 5.475], [1.476, 3.592, 2.102], [7.361, 4.8, 4.398], [6.946, 9.891, 3.288], [6.896, 4.38, 7.264], [4.675, 9.676, 10.131], [2.425, 4.481, 0.811], [0.722, 4.602, 8.716], [4.579, 2.685, 0.81], [9.472, 4.32, 9.083], [2.246, 9.273, 0.903], [3.106, 10.501, 10.547], [6.072, 6.94, 1.524], [4.02, 3.927, 8.796], [9.753, 7.268, 9.084], [1.773, 6.174, 3.624], [1.804, 2.85, 0.148], [6.43, 2.062, 5.355], [3.385, 9.668, 8.901], [6.335, 6.087, 5.026], [7.046, 5.823, 0.622], [7.599, 5.392, 6.009], [10.39, 1.163, 1.272], [3.517, 6.351, 4.115], [0.277, 7.187, 10.572], [4.416, 8.18, 9.153], [10.551, 9.887, 9.505], [9.574, 8.843, 8.465], [10.495, 3.369, 7.848], [1.892, 7.833, 10.517], [3.139, 1.684, 0.081], [9.398, 1.873, 2.431], [3.617, 5.208, 10.169], [4.123, 4.352, 1.072], [2.637, 8.047, 8.93], [8.794, 5.953, 8.999], [0.102, 2.932, 1.313], [5.016, 4.126, 7.234], [8.352, 8.854, 0.785], [10.568, 5.783, 1.039], [5.067, 3.997, 10.232], [7.873, 4.364, 0.945], [7.06, 1.09, 0.862], [3.493, 6.974, 10.156], [6.515, 2.7, 6.982], [5.084, 2.873, 4.441], [4.677, 5.721, 5.309], [9.692, 8.516, 10.226], [7.743, 4.634, 8.7], [7.671, 3.515, 5.775], [3.021, 2.896, 1.528], [4.897, 2.559, 6.193], [1.363, 5.378, 2.033], [6.715, 4.486, 10.141], [7.616, 10.183, 1.722], [1.782, 9.471, 9.745], [4.75, 8.03, 0.366], [8.203, 3.46, 10.058], [10.346, 5.648, 9.846], [8.124, 1.711, 10.046], [7.169, 6.083, 9.478], [5.542, 4.649, 4.105], [2.218, 4.203, 9.582], [8.693, 0.848, 0.975], [9.622, 4.211, 0.43], [3.173, 7.78, 1.231], [5.995, 5.863, 6.746], [0.234, 2.13, 10.391], [6.755, 3.237, 4.1], [3.004, 6.733, 2.585], [4.0, 9.426, 1.169], [1.08, 4.476, 3.551], [9.766, 9.982, 0.495], [1.182, 2.755, 8.886], [9.72, 0.832, 10.084], [2.814, 2.579, 9.131], [5.76, 1.717, 1.55], [4.44, 2.384, 9.653], [0.011, 4.275, 4.792]], "H": [[4.103, 1.76, 6.577], [3.552, 10.314, 7.907], [2.169, 7.54, 7.942], [8.134, 5.167, 3.562], [6.505, 7.16, 4.524]], "Si": [[7.374, 8.111, 2.546], [7.395, 0.201, 5.048], [9.52, 1.05, 4.406], [7.817, 9.49, 7.4], [7.375, 1.165, 8.162], [6.061, 7.496, 8.069], [5.726, 0.798, 9.746], [4.218, 1.912, 2.927], [7.625, 2.913, 2.295], [0.187, 9.702, 4.106], [0.77, 10.031, 1.941], [5.139, 10.414, 2.528], [9.577, 5.977, 5.635], [9.666, 2.964, 5.969], [9.725, 7.546, 1.907], [4.867, 5.587, 2.43], [2.367, 4.717, 5.143], [0.139, 7.378, 4.139], [6.879, 7.793, 10.474], [0.831, 5.241, 6.805]]}}, "structure_relaxed_by_dft": {"cubic_cell_side_angstrom": 10.589, "positions_angstrom": {"B": [[4.302, 4.049, 5.48], [1.454, 3.554, 2.165], [7.4, 4.795, 4.416], [6.914, 9.869, 3.345], [6.918, 4.365, 7.258], [4.687, 9.665, 10.078], [2.365, 4.425, 0.764], [0.718, 4.561, 8.678], [4.542, 2.658, 0.84], [9.445, 4.3, 9.053], [2.254, 9.259, 0.889], [3.126, 10.48, 10.529], [6.103, 6.896, 1.548], [4.055, 3.887, 8.787], [9.687, 7.305, 8.961], [1.766, 6.234, 3.605], [1.843, 2.757, 0.015], [6.405, 2.026, 5.347], [3.368, 9.662, 8.88], [6.382, 6.143, 5.071], [7.12, 5.844, 0.604], [7.633, 5.426, 6.006], [10.351, 1.061, 1.265], [3.475, 6.306, 4.08], [0.236, 7.137, 10.526], [4.392, 8.166, 9.108], [10.563, 9.946, 9.468], [9.583, 8.866, 8.385], [10.49, 3.274, 7.85], [1.871, 7.823, 10.498], [3.167, 1.649, 0.08], [9.373, 1.856, 2.454], [3.577, 5.191, 10.155], [4.069, 4.343, 1.081], [2.614, 8.046, 8.904], [8.801, 5.925, 8.954], [10.588, 2.845, 1.594], [5.047, 4.116, 7.239], [8.304, 8.955, 0.768], [0.004, 5.664, 0.959], [5.057, 3.986, 10.253], [7.894, 4.341, 0.946], [6.978, 1.077, 0.856], [3.47, 6.96, 10.125], [6.588, 2.701, 6.945], [5.113, 2.82, 4.449], [4.728, 5.721, 5.206], [9.656, 8.556, 10.088], [7.727, 4.593, 8.711], [7.714, 3.54, 5.761], [2.956, 2.883, 1.516], [4.921, 2.554, 6.187], [1.338, 5.373, 2.04], [6.691, 4.489, 10.148], [7.543, 10.188, 1.8], [1.774, 9.481, 9.738], [4.755, 8.022, 0.309], [8.155, 3.435, 10.047], [10.34, 5.586, 9.785], [8.04, 1.694, 10.067], [7.201, 6.078, 9.485], [5.573, 4.606, 4.09], [2.221, 4.17, 9.553], [8.625, 0.904, 1.046], [9.644, 4.116, 0.372], [3.18, 7.754, 1.177], [6.058, 5.854, 6.778], [0.152, 2.262, 10.528], [6.776, 3.261, 4.093], [2.979, 6.678, 2.506], [4.015, 9.41, 1.122], [1.008, 4.522, 3.568], [9.752, 10.003, 0.418], [1.188, 2.735, 8.871], [9.718, 0.909, 10.087], [2.843, 2.536, 9.116], [5.744, 1.743, 1.654], [4.477, 2.343, 9.683], [0.184, 4.274, 4.979]], "H": [[4.13, 1.758, 6.591], [3.499, 10.318, 7.888], [2.125, 7.574, 7.913], [8.156, 5.186, 3.566], [6.584, 7.218, 4.59]], "Si": [[7.367, 8.157, 2.521], [7.363, 0.156, 5.092], [9.454, 1.081, 4.441], [7.812, 9.505, 7.341], [7.445, 1.162, 8.111], [6.069, 7.527, 8.054], [5.79, 0.769, 9.666], [4.175, 1.817, 2.993], [7.57, 2.88, 2.274], [0.141, 9.748, 4.133], [0.757, 9.976, 1.957], [5.114, 10.379, 2.506], [9.596, 6.04, 5.694], [9.68, 2.887, 5.988], [9.864, 7.794, 1.899], [4.855, 5.556, 2.445], [2.391, 4.727, 5.167], [0.102, 7.409, 4.151], [6.852, 7.764, 10.475], [0.892, 5.363, 6.812]]}}, "run_times": ["melt and quenches on learned NEPs in LAMMPS, and an anneal on PET-MAD-S 1.6, 6 runs (101 to 104 atoms): 5,198 to 5,326 s each on 4 vCPUs (AMD EPYC).", "r²SCAN+rVV10 relaxation in VASP, 6 runs (101 to 104 atoms): 459 to 1,409 s each on 16 vCPUs (AMD EPYC, Intel Xeon).", "r²SCAN response to a field in VASP, 3 runs (104 atoms): 425 to 1,667 s each on 16 vCPUs (AMD EPYC, Intel Xeon).", "a step, with no result, 2 runs: 2,999 to 5,536 s each on 16 vCPUs (AMD EPYC, Intel Xeon).", "r²SCAN+rVV10 force constants in VASP, 3 runs (104 atoms): 327 to 569 s each on 16 vCPUs (Intel Xeon).", "r²SCAN+rVV10 elastic constants in VASP, 6 runs (101 to 104 atoms): 642 to 1,523 s each on 16 vCPUs (AMD EPYC, Intel Xeon).", "HSE06 levels in VASP, 4 runs (101 to 104 atoms): 39 to 74 s each on 16 vCPUs (AMD EPYC, Intel Xeon).", "r²SCAN optical spectrum in VASP, 4 runs (101 to 104 atoms): 217 to 264 s each on 16 vCPUs (AMD EPYC, Intel Xeon).", "r²SCAN response to a field in VASP, with no result: 2,453 s on 16 vCPUs (Intel Xeon)."]}